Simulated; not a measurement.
{"defect": "O in place of N", "place": "3.5 Å inside the electrode from interface 1", "stack": "orthorhombic Hf₀.₅Zr₀.₅O₂ between TiN(111) electrodes", "series": ["O in place of N, in a stack of orthorhombic Hf₀.₅Zr₀.₅O₂ between TiN(111) electrodes, by its depth"], "model": "The clean cell has 356 atoms and an area of 160 Å², with sides of 15.2 and 10.5 Å. It repeats the electrode and the oxide with no vacuum, so it's a shorted capacitor with two interfaces, whose outer planes of metal are 17.9 Å apart. The electrode is 7 atomic planes of rock-salt TiN(111), ending in Ti. It's strained by +1.6% and +1.3% in the plane, to fit the oxide, which has r²SCAN's lattice. The oxide has its exact formula, with no further oxygen for the electrode. Its interior is polarised across the layers, from interface 2 towards interface 1, and its planes of Hf and Zr alternate. From interface 1 to 2, its planes of 12 cations have 12, 24, 24, 24, 24, 24 and 12 O atoms before, between and after them. The learned potential PET-MAD annealed its faces from 2200 K, with springs that kept the electrode whole and the layers from mixing. r²SCAN took the lowest of 3 such stacks, tried 28 local disturbances on it (none of the last round lowered it by over 0.06 eV), and relaxed its atoms and period. It is one model, and a real interface has many structures.", "method": "Plane-wave PAW DFT, with waves that fade out about a cutoff of 510 eV and end at 561, a shifted 2×2×1 k-mesh and 0.2 eV of Gaussian smearing, extrapolated to none. The meta-GGA r²SCAN relaxed all the atoms. The screened hybrid HSE06, the meta-GGA LAK and the GGA PBEsol are single points on its structures. Each functional's last run had a search for lower electronic states, and a free spin unless a note says otherwise. A hybrid gives the oxide the widest gap of these, and is the least suited to the metal. The learned potential PET-MAD relaxed 11 starts at this site. r²SCAN relaxed 1 of the resulting forms. Before r²SCAN's lowest form was chosen, another learned potential relaxed 64 distortions of the best so far, which gave no new form to try. The lattice is the clean stack's. Every formation energy includes r²SCAN's step to a 4×4×1 mesh, which is +0.02 eV. The oxide's band edges are its bulk's in the same functional, lined up by the potential at its inner atoms. The cell is neutral, so any charge on the defect comes from the electrodes, whose Fermi level sets it. Every value is for this cell's 6.3 × 10¹³ defects per cm², with no correction to a lone defect. Inside the oxide that density favours smaller charges, lowers a positive defect's levels and raises a negative one's. No value has vibrations or temperature.", "known_errors": "Against 10 measured barriers for electrons, in stacks with stoichiometric interfaces, HSE06 was 1.34 eV off on average (42% of their size), mostly too low. That failed our check, as it did no better between like cases than predicting no change. Against 8 measured barriers for electrons, in stacks with oxidised interfaces, HSE06 was 0.80 eV off on average (25% of their size), mostly too low. That failed our check, as it did no better between like cases than predicting no change. A defect's shift of the barrier had the measured sign in 9 of 9 cases in HSE06, as a median over sites, though 7 of those medians were under 0.1 eV. No formation energy or size of a shift was checked. Where this model's barriers differ from a real gate's, a defect inside the oxide can take another charge there, and its energy differs by about its charge times that. In r²SCAN, doubling the cell's area (at one k-point) lowered the formation energies of charged defects inside the oxide by 0.07 to 0.21 eV in HfO₂ (four cases, averaging 3.5% of their mean size) and by 0.4 to 0.5 eV in SiO₂ (three, 23%). It moved two in amorphous Al₂O₃ by −0.1 and +0.7 eV, the second of which had rebuilt the small cell's glass, and two at an interface by up to 0.06 eV. A harder search, from other random starts, agreed within 0.02 eV in 22 of 23 sampled cases, and lowered one O vacancy in a glass by 1.4 eV (23%). Both used only PET-MAD. Further starts from another learned potential lowered 5 of 50 cases by over 0.1 eV, by a median of 0.4 eV (19%) and up to 4.8, and the method says whether this case had those. No search annealed, so a lower form can still be missed, above all in a glass.", "notes": ["In HSE06, LAK, r²SCAN and PBEsol the oxide's inner atoms hold a little charge at the Fermi level, in the tails of the electrode's states or in states of their own.", "With a free spin HSE06 makes a false magnet of this electrode (0.10 μB on its average atom), so its values here have no spin."], "conventions": "A formation energy exchanges atoms with O₂ molecules and N₂ molecules. Edges and peaks count from the Fermi level, and the near atoms' places from the defect, with z rising through the oxide from interface 1 to 2. The barrier runs from the Fermi level to the oxide's conduction edge. The bands' shift fades towards a far electrode because the two are shorted. The barrier's shift follows that of the bands back to the nearer interface, and a positive one raises the electrode's effective work function.", "the_site_in_the_clean_stack_in_r²SCAN": [{"atom": "N65", "bonds_angstrom": ["Ti 2.13", "Ti 2.14", "Ti 2.14", "Ti 2.15", "Ti 2.15", "Ti 2.16"], "bader_charge": -1.82}], "formation_energy_eV": {"HSE06": -1.6, "LAK": -1.82, "r²SCAN": -1.79, "PBEsol": -1.66}, "electron_barrier_of_the_clean_interface_eV": {"HSE06": 0.73, "LAK": 0.5, "r²SCAN": 0.49, "PBEsol": 0.39}, "shift_of_that_barrier_eV": {"HSE06": 0.0, "LAK": 0.0, "r²SCAN": 0.0, "PBEsol": 0.0}, "agreement_of_the_functionals": {"formation_energy": "the same sign in all, with a spread of 0.22 eV, or 13% of its mean size", "shift_of_the_barrier": "within 0.02 eV of zero in all, with a spread of 0.00 eV"}, "relaxed_structure": {"r²SCAN": {"bonds_angstrom": {"O357": {"Ti87": 2.21, "Ti48": 2.22, "Ti83": 2.22, "Ti86": 2.23, "Ti44": 2.24, "Ti45": 2.24}}, "largest_move_of_a_host_atom_angstrom": {"within 5 Å": 0.1, "beyond": 0.04}, "near_atoms_angstrom": {"O357": [0.0, 0.0, 0.0], "Ti87": [1.57, 0.9, 1.27], "Ti48": [1.57, -0.89, -1.29], "Ti83": [-1.56, 0.91, 1.3], "Ti86": [0.01, -1.81, 1.3], "Ti44": [-1.57, -0.92, -1.3], "Ti45": [0.0, 1.84, -1.28], "N105": [0.01, 1.73, 2.42], "N23": [-1.5, 0.86, -2.42], "N104": [-1.51, -0.86, 2.42], "N26": [-0.02, -1.75, -2.42], "N108": [1.54, -0.89, 2.41], "N27": [1.52, 0.91, -2.44], "N68": [1.51, -2.62, -0.02], "N61": [-3.02, 0.0, -0.01], "N64": [-1.51, -2.62, 0.0], "N69": [3.03, 0.02, -0.06]}}}, "electrons": {"HSE06": {"oxide_edges_nearest_the_defect_in_the_clean_stack_eV": {"valence": -4.83, "conduction": 0.73}, "bader_charges": {"O357": -1.49, "Ti87": 1.85, "Ti48": 1.82, "Ti83": 1.86, "Ti86": 1.85, "Ti44": 1.85, "Ti45": 1.84}, "their_changes_from_the_clean_stack": {"Ti87": -0.02, "Ti48": -0.01, "Ti83": -0.01, "Ti86": -0.01, "Ti44": -0.02, "Ti45": -0.02}, "shift_of_the_oxide's_bands_eV_by_distance_from_that_interface": {"4 Å": 0.0, "7 Å": 0.0, "9 Å": 0.01, "12 Å": 0.01, "14 Å": 0.01}}, "LAK": {"oxide_edges_nearest_the_defect_in_the_clean_stack_eV": {"valence": -4.08, "conduction": 0.5}, "bader_charges": {"O357": -1.47, "Ti87": 1.87, "Ti48": 1.84, "Ti83": 1.88, "Ti86": 1.87, "Ti44": 1.87, "Ti45": 1.85}, "their_changes_from_the_clean_stack": {"Ti87": -0.02, "Ti48": -0.02, "Ti83": -0.01, "Ti86": -0.01, "Ti44": -0.02, "Ti45": -0.02}, "spin_on_the_near_atoms_muB": 0.03, "shift_of_the_oxide's_bands_eV_by_distance_from_that_interface": {"4 Å": 0.0, "7 Å": 0.0, "9 Å": 0.0, "12 Å": 0.01, "14 Å": 0.01}}, "r²SCAN": {"oxide_edges_nearest_the_defect_in_the_clean_stack_eV": {"valence": -3.97, "conduction": 0.49}, "bader_charges": {"O357": -1.45, "Ti87": 1.81, "Ti48": 1.78, "Ti83": 1.82, "Ti86": 1.81, "Ti44": 1.8, "Ti45": 1.79}, "their_changes_from_the_clean_stack": {"Ti87": -0.02, "Ti48": -0.01, "Ti83": -0.01, "Ti86": -0.01, "Ti44": -0.02, "Ti45": -0.01}, "spin_on_the_near_atoms_muB": 0.03, "shift_of_the_oxide's_bands_eV_by_distance_from_that_interface": {"4 Å": 0.0, "7 Å": 0.0, "9 Å": 0.0, "12 Å": 0.01, "14 Å": 0.01}}, "PBEsol": {"oxide_edges_nearest_the_defect_in_the_clean_stack_eV": {"valence": -3.49, "conduction": 0.39}, "bader_charges": {"O357": -1.39, "Ti87": 1.71, "Ti48": 1.68, "Ti83": 1.72, "Ti86": 1.71, "Ti44": 1.71, "Ti45": 1.7}, "their_changes_from_the_clean_stack": {"Ti87": -0.01, "Ti48": -0.01, "Ti83": -0.01, "Ti86": -0.01, "Ti44": -0.01, "Ti45": -0.01}, "spin_on_the_near_atoms_muB": 0.0, "shift_of_the_oxide's_bands_eV_by_distance_from_that_interface": {"4 Å": 0.0, "7 Å": 0.0, "9 Å": 0.0, "12 Å": 0.01, "14 Å": 0.01}}}, "run_times": ["search of the defect's forms with the learned potential PET-MAD (356 atoms): 161 s on 16 vCPUs (AMD EPYC).", "relaxation with r²SCAN (356 atoms): 15 s on one H200.", "single point with r²SCAN, 2 runs (356 atoms): 2,922 to 3,447 s each on 32 vCPUs (AMD EPYC).", "relaxation with r²SCAN (356 atoms): 1,779 s on 32 vCPUs (AMD EPYC).", "relaxations with a learned potential, and not DFT (356 atoms): 11 s on one shared H100.", "single point with r²SCAN, 2 runs (356 atoms): 160 to 243 s each on one H200.", "single point with HSE06, 3 runs (356 atoms): 126 to 2,699 s each on one H200.", "single point with LAK, 2 runs (356 atoms): 4,986 to 6,548 s each on 32 vCPUs (AMD EPYC, Intel Xeon).", "single point with PBEsol, 2 runs (356 atoms): 561 to 708 s each on 32 vCPUs (AMD EPYC)."]}